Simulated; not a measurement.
{"formula": "Ba5Si4", "space_group": "C2/m", "property": "plasma frequency and Fermi velocity", "method": {"name": "r²SCAN", "program": "The DFT code and BoltzTraP2 26.3.1", "known_error": "In our tests on 28 metals, its plasma frequencies missed the measured ones by 13% in the median and were mostly too high, most of all in the magnets Fe and FeSn, at 1.7 and 2.6 times the measured."}, "notes": ["BoltzTraP2 interpolated the bands from 1543 irreducible k-points. The sums over the Fermi surface are at 300 K, without spin–orbit coupling. The plasma frequency is Drude's, unscreened. All electrons are taken to have one mean free path λ, which isn't calculated. Correlations that make electrons heavier are left out."], "caution": "Some of these results are doubtful; see the notes after them.", "values": {"plasma_frequency_eV": 0.97, "rms_fermi_velocity_1e5_m_per_s": 2.29, "resistivity_times_mean_free_path_1e-16_ohm_m2": 135, "lowest_plasma_frequency_eV": 0.86, "highest_plasma_frequency_eV": 1.07, "resistivity_times_mean_free_path_along_best_axis_1e-16_ohm_m2": 123, "resistivity_times_mean_free_path_along_worst_axis_1e-16_ohm_m2": 164}, "structure": {"cell": {"a": 11.869, "b": 5.114, "c": 10.928, "beta": 114.25}, "sites": [["Ba", "2a", 0, 0, 0], ["Ba", "4i", 0.107, 0, 0.4049], ["Ba", "4i", 0.2451, 0, 0.8242], ["Si", "4i", 0.4072, 0, 0.3895], ["Si", "4i", 0.4493, 0, 0.1868]], "relaxed_in": "r²SCAN", "starting_structure": "a calculated one from the Alexandria database"}, "ground_state": {"method": "r²SCAN", "program": "dft", "energy_above_hull_meV_per_atom": 32, "magnetic_order": "none"}, "notes_on_the_results": {"notes": ["The plasma frequency is 1.07 eV at 10° from c, 0.98 along b and 0.86 at 10° from the normal to the bc plane, with a root mean square of 0.97. On their own k-mesh, these sums have 0.23 states per eV and atom at the Fermi level.", "The resistivity times λ is 123 × 10⁻¹⁶ Ω m² along b, 124 at 3° from c and 164 at 3° from the normal to the bc plane, with a harmonic mean of 135.", "In this method it has few carriers, whose number rests on a slight overlap of the bands, so these figures are only rough."]}, "run_times": {"this_property": ["r²SCAN single point with band energies, 7 runs (9 atoms, 192 k-points): from 11 s (bands at 69 k-points) to 41 s (bands at 1,543 k-points) on 16 vCPUs (AMD EPYC), summing to 2.2 min.", "BoltzTraP2, band interpolation and Boltzmann transport, 4 runs (9 atoms, 4 bands): from 2 s (69 irreducible k-points) to 9 s (1,543 irreducible k-points) on 4 vCPUs (AMD EPYC), summing to 16 s.", "Together these used 37 vCPU-minutes."]}}